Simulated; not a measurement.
{"formula": "Pu2C3", "space_group": "I-43d", "property": "relaxed structure and formation energy", "method": {"name": "r²SCAN", "program": "dft", "known_error": "On compounds of Pa to Cm in our tests, with or without rVV10, it missed over 50 measured formation enthalpies by 0.07 to 0.08 eV per atom and 147 volumes by 2.2% on average."}, "notes": ["A learned potential took the relaxation's first steps, and DFT finished it. No distortion of lower symmetry was looked for, except any that an order of spins or orbitals brings, so the crystal may be unstable against one.", "The values with spin–orbit coupling rest on a further run, with no atom moved and the spins started along c. All the others leave it out. With Pa to Cm we haven't tested the coupling's effect on the formation energy against measurement, and it can differ much between functionals and between programs.", "The hull is built from a list of measured and predicted phases of these elements, in the same method. Most of those were relaxed by a learned potential and then loosely by DFT, which in a few left the potential's cell as it was.", "In our tests the cohesive energies of Th to Cm missed by up to 1 eV per atom.", "The density takes Pu's mass number as 244.", "The states at the Fermi level are averaged over about 0.1 eV.", "Our list of phases has no other structure of this formula, so none was compared.", "A partly filled 5f shell has several states in r²SCAN, and a calculation can end in one that is up to 0.1 eV per atom above the lowest, with another gap and another ranking of the magnetic orders. In our tests, r²SCAN's volumes for metals with moments on plutonium ran from 6% too small to 10% too large.", "The moments on plutonium are the spins alone, without the orbital moment, which opposes the spin and is usually as large or larger. The real moments on plutonium, and their order, may be quite different, and in many such metals they vanish. With five 5f electrons plutonium's real moment is about 1 μB at most, and with six it is zero, so a larger spin here doesn't mean a larger real moment.", "Plutonium has no stable isotope, so this crystal is radioactive.", "DFT can miss strong correlation in the 5f bands of plutonium, so the real states at the Fermi level may be quite different.", "r²SCAN can give a metal moments that are too large, or that the real one lacks, and can choose the wrong order."], "caution": "Some of these results are doubtful; see the notes after them.", "values": {"formation_energy_eV_per_atom": -0.281, "energy_above_hull_meV_per_atom": 0, "cohesive_energy_eV_per_atom": 6.15, "band_gap_eV": 0.0, "states_at_fermi_level_per_eV_per_atom": 0.53, "unenhanced_sommerfeld_coefficient_mJ_per_K2_per_mol_of_atoms": 1.26, "density_g_per_cm3": 12.22, "volume_Å3_per_atom": 14.24, "magnetic_order": "antiferromagnetic", "kind_of_order_is_decided_in_this_method": true, "net_moment_μB_per_formula_unit": 0.0, "formation_energy_with_spin_orbit_eV_per_atom": -0.3, "band_gap_with_spin_orbit_eV": 0.0, "states_at_fermi_level_with_spin_orbit_per_eV_per_atom": 0.6, "dimensions_of_bonding": 3, "is_polar": false, "nearest_neighbours_Å": {"C–C": 1.35, "Pu–C": 2.54}, "neighbours": {"Pu": "9 C (3 at 2.54, 3 at 2.63 and 3 at 2.84 Å) and 5 Pu (3 at 3.39 and 2 at 3.59 Å)", "C": "1 C at 1.35 Å and 6 Pu (2 at 2.54, 2 at 2.63 and 2 at 2.84 Å)"}, "lowest_mixture_of_other_formulas": [{"formula": "PuC2", "space_group": "C2/m", "share_of_atoms": 0.72, "formation_energy_eV_per_atom": -0.261, "structure_is_from": "the Materials Project"}, {"formula": "Pu4C3", "space_group": "R-3m", "share_of_atoms": 0.28, "formation_energy_eV_per_atom": -0.209, "structure_is_by_analogy": true}], "energy_above_that_mixture_meV_per_atom": -35}, "measured": ["Measured at an unlisted temperature: a = 8.135 Å (Green et al., Journal of Nuclear Materials 34, 281, 1970; COD 1528536). The relaxed volume is 5.8% larger. In the measured cell, the relaxed fractional coordinates put every atom within 0.04 Å of its measured place. One C atom's nearest C in the measured crystal lies at 1.39 Å, and in the relaxed one those two lie 1.35 Å apart. Either the calculation or the measurement may be at fault, since published coordinates are often much less sure than the cell.", "Measurements find no magnetic order, down to 2 K, by magnetic susceptibility, on a polycrystal (Yamamoto et al., arXiv:2506.09911, 2025).", "The measured Sommerfeld coefficient is 90 mJ/K² per mole of formula units, from 6.3 to 20 K, from the heat capacity, on a polycrystal (Yamamoto et al., arXiv:2506.09911, 2025).", "Measured: Sommerfeld coefficient 18 mJ/(K² mol of atoms) (from 6.3 to 20 K, from the heat capacity, on a polycrystal).", "Measured: cohesive energy 6.15 eV per atom (cubic, atomization energy from thermochemical data at 298 K).", "Measured: density 12.7 g/cm³ (body-centred cubic).", "Measured: density 12.7 g/cm³ (cubic, theoretical).", "Measured: formation enthalpy -149.4 kJ/mol (298 K).", "Measured: formation enthalpy -0.30968 eV/atom (298 K).", "Measured: volume 13.43 Å³/atom (diffraction).", "Measured: volume 13.46 Å³/atom (diffraction)."], "structure": {"cell": {"a": 8.29}, "sites": [["Pu", "16c", 0.0519, 0.0519, 0.0519], ["C", "24d", 0.2937, 0, 0.25]], "relaxed_in": "r²SCAN", "before_relaxation": {"source": "a measured one from the Crystallography Open Database", "space_group": "I-43d", "cell": {"a": 8.135}, "sites": [["Pu", "16c", 0.0492, 0.0492, 0.0492], ["C", "24d", 0.2896, 0, 0.25]]}}, "notes_on_the_results": {"notes": ["Its volume ends 6% larger than in the measured structure from which it began, which is beyond the usual error.", "Through its 9 C, Pu shares faces with 11 Pu, edges with 3 Pu, and corners with 6 Pu.", "The formation energy is relative to distorted δ-Pu (not its usual form, antiferromagnetic in r²SCAN, unlike the real metal) and graphite.", "The relaxed crystal is itself among the listed phases, one from the Materials Project, and the Materials Project or the COD lists a sample in its space group."]}, "run_times": {"relaxation_and_ground_state": ["r²SCAN single point (20 atoms, 32 k-points, spin-polarised): 3.0 min on 4 vCPUs (AMD EPYC).", "r²SCAN single point, 17 runs (spin-polarised): from 38 s to 9.6 min (both of those: 20 atoms, 6×6×6 k-mesh, light settings) on 16 vCPUs (AMD EPYC), summing to 52 min.", "r²SCAN single point, 2 runs (20 atoms, 6×6×6 k-mesh, spin-polarised, light settings): 7.6 to 11 min each on 32 vCPUs (AMD EPYC).", "r²SCAN relaxation, 4 runs (20 atoms, spin-polarised): from 2.8 min (5×5×5 k-mesh, 8 steps) to 8.8 min (7×7×7 k-mesh, 15 steps) on 16 vCPUs (AMD EPYC), summing to 26 min.", "r²SCAN relaxation, 2 runs (20 atoms, 5×5×5 k-mesh, spin-polarised): 21 min (9 steps) and 63 min (14 steps) on 32 vCPUs (AMD EPYC).", "r²SCAN single point, with its SCF unconverged (20 atoms, 6×6×6 k-mesh, spin-polarised, light settings): 3.4 min on 16 vCPUs (AMD EPYC).", "r²SCAN relaxation, with its SCF unconverged, 2 runs (20 atoms, 5×5×5 k-mesh, spin-polarised): 3.5 to 5.7 min each on 16 vCPUs (AMD EPYC).", "r²SCAN single point with band energies (20 atoms, 7×7×7 k-mesh, bands at 59 k-points, spin-polarised): 1.7 min on 16 vCPUs (AMD EPYC).", "r²SCAN single point with density of states (20 atoms, 4×4×4 k-mesh, 8×8×8 k-mesh for the density of states, spin-polarised): 47 s on 16 vCPUs (AMD EPYC).", "r²SCAN+SOC single point with density of states (20 atoms, 4×4×4 k-mesh, 8×8×8 k-mesh for the density of states): 7.2 min on 16 vCPUs (AMD EPYC).", "Together these used 82 vCPU-hours."]}}